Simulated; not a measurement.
{"property": "core-level binding energies and their shifts (XPS)", "surface": "bare W(110)", "species": "BCl3 (boron trichloride), adsorbed whole. 3 of its Cl are each bonded to 1 W of the surface; its B is bonded to 3 W of the surface.", "structure_from": "r²SCAN+rVV10 in our DFT code relaxed it, after a search with a learned potential. It's the lowest structure found in which the adsorbate stays whole, but the search also met a lower product of a reaction. In that functional it lies at -2.35 eV from the clean slab and the free adsorbate.", "series": ["Core levels after adsorption of chlorinating gases on bare W(110), changing the gas", "Core levels after adsorption of compounds of B on bare W(110), changing the ligands", "Core levels after adsorption of the compounds MCl3 on bare W(110), changing the central atom M", "Core levels after adsorption of BCl3 on the close-packed faces of bare metals, changing the metal", "Core levels after adsorption of BCl3 on the metals, nitrides and oxides that meet in selective deposition, changing the surface"], "slab": "The slab was cut from the bulk crystal, with 4 atomic layers. The lowest 2 are held at the bulk's places. Here its cell has 64 W, B and 3 Cl in all, on 1.13 nm², which makes 0.88 of the added species per nm².", "definition": "A binding energy is the energy that takes one electron out of that atom's core shell, with the other electrons relaxed and the nuclei held, as in the main line of an X-ray photoelectron spectrum (XPS). It counts from the Fermi level. For a shift from a gas, the clean face's work function is added. A shift is this line less the other, so that a positive one is a higher binding energy. Its initial-state part is the change in the depth of the shell's Kohn–Sham level without a hole, and its final-state part is the rest, which is negative where the hole is better screened. Satellites, multiplets and vibrations are left out.", "method": "Plane-wave PAW DFT in VASP 6.6.1, in r²SCAN, RPBE and PBEsol, all on that one structure, with a cutoff of 450 eV, real-space projectors, Gaussian smearing of 0.15 eV, a Γ-centred 3×3 mesh, and the Coulomb kernel cut off across the vacuum. The PAW files are W_sv_GW, B and Cl_GW. Each energy is the difference of two self-consistent total energies, with and without the hole (ΔSCF). The hole is spherical and has no spin, and the rest of the core is frozen. The runs have no spin. The electron goes to the Fermi level. Our own classical correction, for a charge and its mirror image with the calculated dipole, takes out the repulsion of the hole's periodic images. Charges are Bader's, from critic2, and count the hole's own. They're only a rough guide to a shift, since a hole makes its atom's basin swell, and the border between two atoms of one element moves easily. So a species' gain of Bader electrons overstates what the hole draws from the slab, most of all where its atom is bonded to the surface. A bond here is a distance within about 0.4 Å of the sum of two covalent radii.", "scale": "The calculation gives only differences, so each functional is made to match one measured line of each element, which no shift depends on: B 1s at 199.98 eV in BCl3 gas (as given by Beach, 1985); Cl 2p3/2 at 207.39 eV in HCl gas (as given by Beach, 1985); W 4f7/2 at 31.4 eV from the Fermi level in tungsten (as given by the X-Ray Data Booklet).", "known_errors": "Our lab check was on faces of metals, clean and with atoms or small molecules. r²SCAN missed 19 measured shifts of the substrate's own top atoms by 0.07 eV on average, or 20% of their mean size (RPBE by 0.06 eV and PBEsol by 0.06 eV), and by 0.1 at most, and had the right sign in 15 of the 15 of 0.2 eV or more. It missed 34 binding energies by 0.20 eV on average, or 0.05% (RPBE by 0.26 eV and PBEsol by 0.27 eV), and by 0.7 at most. In a change of those from one species or surface to another it missed by 0.29 eV, or 23% of the changes' mean size. That met our own marks. It had no case like this one, with such a species on this sort of substrate, so these values' errors may be larger. On the molecules by which we chose the PAW files, r²SCAN's shifts differed on average from those of all-electron PySCF, whose whole core relaxes, by 0.10 eV for B (3%; 5 molecules; 0.12 eV in the final-state part alone), 0.09 eV for Cl (3%; 7 molecules; 0.03 eV in the final-state part alone) and 0.07 eV for W (1%; 4 molecules; 0.03 eV in the final-state part alone). In tests on Al, Cu or Ru, a line moved by 0.02 eV on average and 0.07 at most with the holes twice as far apart, at the same coverage (6 holes, in PBEsol); by 0.01 eV on average and 0.02 at most with a finer k-mesh (6 holes, in PBEsol); by 0.04 eV on average and 0.14 at most with a cutoff of 600 eV and exact projectors (6 holes, in r²SCAN). At the top of a tall species the holes' distance moved one by 0.11 eV. No thicker slab of a metal was tested. No shift of a surface species from a free molecule was checked against measurements, and such a one also has the error of the face's vacuum level. The lines are for this coverage, and include the field of the species in the other cells. In three PBEsol tests outside metals, a quarter of the coverage moved a line by 0.14 to 0.37 eV, or 14 to 27% of the species' change to the vacuum level. A line also depends on its structure: bonds 0.02 Å shorter moved one molecule's Hf 4f by 0.22 eV.", "substrate": {"about": "Its own lines are of a hole in a supercell of 64 atoms of the bulk crystal, at the slab's calculated lattice. The scales' crystals have lattices of their own, so even a pure metal's line can differ a little from the one that sets its scale.", "binding_energy_eV": {"W 4f7/2": {"r²SCAN": 31.39, "RPBE": 31.39, "PBEsol": 31.39}}, "clean_face's_work_function_eV": {"r²SCAN": 4.92, "RPBE": 4.68, "PBEsol": 4.92}, "work_function_with_the_species_in_r²SCAN_eV": 4.55}, "lines": [{"line": "B 1s", "atom": "B1", "which_is": "B in BCl3, bonded to 3 Cl, and to 3 W of the surface", "atoms_like_it_with_itself": 1, "bond_lengths_ang": {"Cl": [1.89, 1.89, 1.89], "surface W": [2.38, 2.6, 2.6]}, "height_over_the_clean_face's_outermost_heavy_atom_ang": 2.0, "binding_energy_eV": {"r²SCAN": 191.78, "RPBE": 192.05, "PBEsol": 192.0}, "shifts": [{"from": "free BCl3's B bonded to 3 Cl", "eV": {"r²SCAN": -3.28, "RPBE": -3.25, "PBEsol": -3.06}, "initial-state_part_in_r²SCAN_eV": -0.14, "final-state_part_in_r²SCAN_eV": -3.14}], "in_r²SCAN": {"bader_charge_without_and_with_the_hole_e": [1.09, -0.02], "species'_gain_of_bader_electrons_with_the_hole": 0.88, "correction_for_the_hole's_images_already_included_eV": 0.0}}, {"line": "Cl 2p3/2", "atom": "Cl2", "which_is": "Cl in BCl3, bonded to B, and to W of the surface", "atoms_like_it_with_itself": 3, "bond_lengths_ang": {"B": [1.89], "surface W": [2.54]}, "height_over_the_clean_face's_outermost_heavy_atom_ang": 2.6, "binding_energy_eV": {"r²SCAN": 199.7, "RPBE": 199.73, "PBEsol": 199.74}, "shifts": [{"from": "free BCl3's Cl bonded to B", "eV": {"r²SCAN": -2.26, "RPBE": -2.37, "PBEsol": -2.21}, "initial-state_part_in_r²SCAN_eV": 0.79, "final-state_part_in_r²SCAN_eV": -3.05}], "in_r²SCAN": {"bader_charge_without_and_with_the_hole_e": [-0.67, -0.09], "species'_gain_of_bader_electrons_with_the_hole": 0.56, "range_of_the_like_atoms'_initial-state_shifts_from_this_one_eV": [-0.09, 0.0], "correction_for_the_hole's_images_already_included_eV": -0.02}}, {"line": "W 4f7/2", "atom": "W3", "which_is": "surface W bonded to 10 W, and to Cl and B of the species", "atoms_like_it_with_itself": 3, "bond_lengths_ang": {"W": "2.73 to 3.23", "species Cl": [2.54], "species B": [2.6]}, "height_over_the_clean_face's_outermost_heavy_atom_ang": 0.1, "binding_energy_eV": {"r²SCAN": 31.37, "RPBE": 31.37, "PBEsol": 31.38}, "shifts": [{"from": "the substrate's own line", "eV": {"r²SCAN": -0.02, "RPBE": -0.02, "PBEsol": -0.01}, "initial-state_part_in_r²SCAN_eV": 0.14, "final-state_part_in_r²SCAN_eV": -0.16}], "in_r²SCAN": {"bader_charge_without_and_with_the_hole_e": [0.22, -0.36], "range_of_the_like_atoms'_initial-state_shifts_from_this_one_eV": [-0.15, 0.0], "correction_for_the_hole's_images_already_included_eV": 0.0}}], "agreement_of_the_functionals": {"shifts_whose_sign_they_agree_on": 2, "shifts_whose_sign_they_disagree_on": 0, "other_shifts_within_0.1_eV_of_zero_in_one_or_more": 1, "their_mean_span": "0.13 eV, or 7% of the shifts' mean size"}, "clean_face's_top_atoms'_binding_energies_in_r²SCAN_eV": ["W bonded to 10 W, 0.0 Å deep: 31.16", "W bonded to 14 W, 2.2 Å deep: 31.40"], "structure": {"about": "In Å, with z along the outward normal. The atoms with lines are numbered, and the rest of the species and the slab's nearest atoms follow.", "cell_ang": [[10.951, 0.0, 0.0], [-3.65, 10.325, 0.0], [0.0, 0.0, 20.0]], "atoms": ["B1 0.00 0.00 0.00", "Cl2 0.15 1.76 0.67", "W3 0.27 1.79 -1.87", "Cl -1.61 -0.73 0.67", "Cl 1.44 -1.02 0.67", "W 1.16 -0.82 -1.90", "W -1.60 -0.85 -1.87", "W -0.66 4.36 -1.98", "W 1.17 3.05 -4.13", "W -0.65 0.46 -4.11", "W 3.02 1.77 -1.99", "W -2.52 1.78 -1.99", "W 2.08 4.35 -1.98", "W -1.56 3.04 -4.12", "W 2.07 0.47 -4.12"]}, "run_times": ["the ground state of a slab in VASP, in PBEsol and then RPBE and then r²SCAN (68 atoms): 5,576 s on 16 vCPUs (AMD EPYC).", "a core hole of a slab in VASP, in PBEsol and then RPBE and then r²SCAN, 3 runs (68 atoms): 4,827 to 7,834 s each on 16 vCPUs (AMD EPYC, Intel Xeon)."]}